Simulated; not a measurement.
{"formula": "BaPt2Zn9", "space_group": "I4_1/amd", "property": "plasma frequency and Fermi velocity", "method": {"name": "r²SCAN", "program": "The DFT code and BoltzTraP2 26.3.1", "known_error": "In our tests on 28 metals, its plasma frequencies missed the measured ones by 13% in the median and were mostly too high, most of all in the magnets Fe and FeSn, at 1.7 and 2.6 times the measured."}, "notes": ["BoltzTraP2 interpolated the bands from 847 irreducible k-points. The sums over the Fermi surface are at 300 K, without spin–orbit coupling. The plasma frequency is Drude's, unscreened. All electrons are taken to have one mean free path λ, which isn't calculated. Correlations that make electrons heavier are left out."], "values": {"plasma_frequency_eV": 3.32, "rms_fermi_velocity_1e5_m_per_s": 3.73, "resistivity_times_mean_free_path_1e-16_ohm_m2": 19.0, "lowest_plasma_frequency_eV": 3.22, "highest_plasma_frequency_eV": 3.5, "resistivity_times_mean_free_path_along_best_axis_1e-16_ohm_m2": 16.8, "resistivity_times_mean_free_path_along_worst_axis_1e-16_ohm_m2": 20.3}, "structure": {"origin_choice": 2, "cell": {"a": 10.725, "c": 6.998}, "sites": [["Ba", "4a", 0, 0.75, 0.125], ["Pt", "8d", 0, 0, 0.5], ["Zn", "4b", 0, 0.25, 0.375], ["Zn", "32i", 0.1248, 0.0408, 0.1884]], "relaxed_in": "r²SCAN", "starting_structure": "a calculated one from the Alexandria database"}, "ground_state": {"method": "r²SCAN", "program": "dft", "energy_above_hull_meV_per_atom": 0, "magnetic_order": "none"}, "notes_on_the_results": {"notes": ["The plasma frequency is 3.22 eV in the ab plane and 3.50 along c, with a root mean square of 3.32. On their own k-mesh, these sums have 0.51 states per eV and atom at the Fermi level.", "The resistivity times λ is 20.3 × 10⁻¹⁶ Ω m² in the ab plane and 16.8 along c, with a harmonic mean of 19.0."]}, "run_times": {"this_property": ["r²SCAN single point with band energies, 9 runs (24 atoms, 108 k-points): from 20 s (bands at 29 k-points) to 2.2 min (bands at 320 k-points) on 16 vCPUs (Intel Xeon), summing to 14 min.", "BoltzTraP2, band interpolation and Boltzmann transport, 5 runs (24 atoms, 8 bands): from 3 s (29 irreducible k-points) to 8 s (847 irreducible k-points) on 4 vCPUs (AMD EPYC), summing to 24 s.", "Together these used 3.8 vCPU-hours."]}}